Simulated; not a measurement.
{"formula": "ZrRu6Ga5", "space_group": "Cmmm", "property": "Mössbauer parameters", "of": {"nucleus": "99Ru"}, "method": {"name": "r²SCAN", "program": "dft", "known_error": "In our tests its isomer shifts missed 11 measured ones by 0.06 mm/s on average, of a range of 1.9."}, "notes": ["The parameters are for atoms at rest. Velocities are for the γ ray of 89.4 keV. The coupling is eQVzz, for the excited level's tabulated quadrupole moment Q of +231 mb (Stone, IAEA, INDC(NDS)-0833, 2021). A site's number counts its element's sites in the structure's order.", "The hyperfine field rests on the calculated magnetic order, leaves out its orbital and dipolar parts, which can be as large, and isn't given as a value. In our tests on two oxides, with parallel spins, it was 0.9 and 2.9 times the measured one.", "The isomer shift is against Ru metal, from the density at the nucleus by a straight line that is fitted to the measured shifts of 11 sites. Four of those are complex ions, which we calculated in salts of our own choice. We haven't compared this nucleus's calculated couplings with measured ones."], "caution": "Some of these results are doubtful; see the notes after them.", "structure": {"cell": {"a": 4.316, "b": 12.871, "c": 6.094}, "sites": [["Zr", "2a", 0, 0, 0], ["Ru", "4l", 0, 0.5, 0.2656], ["Ru", "8n", 0, 0.1737, 0.2544], ["Ga", "2d", 0, 0, 0.5], ["Ga", "4i", 0, 0.338, 0], ["Ga", "4j", 0, 0.3353, 0.5]], "relaxed_in": "r²SCAN", "starting_structure": "a calculated one from the Alexandria database"}, "values": {"sites": {"Ru1": {"isomer_shift_mm_per_s": -0.49, "quadrupole_coupling_mm_per_s": -0.16, "Vzz_1e21_V_per_m2": -2.13, "asymmetry": 0.14, "Vzz_axis": "along c (towards a neighbouring Ru)", "contact_hyperfine_field_T": null}, "Ru2": {"isomer_shift_mm_per_s": -0.55, "quadrupole_coupling_mm_per_s": 0.11, "Vzz_1e21_V_per_m2": 1.43, "asymmetry": 0.08, "Vzz_axis": "towards a neighbouring Ga", "contact_hyperfine_field_T": null}}, "mean_isomer_shift_mm_per_s": -0.53}, "ground_state": {"method": "r²SCAN", "program": "dft", "energy_above_hull_meV_per_atom": 0, "magnetic_order": "ferromagnetic", "kind_of_order_is_decided_in_this_method": false}, "notes_on_the_results": {"notes": ["The run for the nuclei lost most of the crystal's weak moments, so its values aren't those of the magnetic state.", "At Ru1 the calculation gives a contact hyperfine field of −0.1 T, counted as positive along the crystal's net spin moment.", "At Ru2, a coarser mesh of k-points changes the quadrupole coupling by 0.01 mm/s.", "At Ru2 the calculation gives a contact hyperfine field of −0.1 T, counted as positive along the crystal's net spin moment.", "By Löwdin's projections, Ru1's d orbitals hold 7.52 electrons, and dxy + dx²−y² − (dxz + dyz)/2 − dz² is +0.02, with z along the axis of Vzz; Ru2's d orbitals hold 7.48 electrons, and dxy + dx²−y² − (dxz + dyz)/2 − dz² is +0.03, with z along the axis of Vzz. These counts move charge from anions to cations, so they compare only between sites with like neighbours, and to about 0.03 electron. A positive imbalance makes Vzz more positive, but uneven p orbitals, which aren't counted, often outweigh it.", "The remaining notes are on the crystal's structure and ground state.", "The magnetic order is undecided, since the lowest states are too close to rank with confidence. DFT often gives a metal weak moments that the real one lacks, so this one's may not be real."]}, "run_times": {"this_property": ["r²SCAN single point with electric field gradients, 2 runs (12 atoms, spin-polarised): 60 s (540 k-points) and 2.3 min (1,050 k-points) on 16 vCPUs (AMD EPYC).", "r²SCAN single point (12 atoms, 540 k-points, spin-polarised): 96 s on 16 vCPUs (AMD EPYC).", "Together these used 78 vCPU-minutes."]}}